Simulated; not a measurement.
{"what": "The least recoil energy that knocks F off a surface, as in sputtering and in the ion step of plasma atomic layer etching", "surface": "Si₀.₅Ge₀.₅(100)-(2×1), with one H on each dimer atom, then modified (added HF: 1 in the cell, or 0.8 per nm²)", "kick": "It's given to the F atom, along the outward normal.", "series": "Other records change the material, its ending, the modifier, its coverage, the kicked atoms or the angle.", "method": "Born–Oppenheimer molecular dynamics in plane-wave PAW DFT, with r²SCAN in VASP, a cutoff of 400 eV and no dipole correction. It has a shifted 2×2 mesh, Gaussian smearing of 0.08 eV, whose free energy it follows, and the PAW files F, Ge, H and Si.", "search": "The kicked atoms are given one common velocity, and the rest start still, at 0 K. Velocity Verlet moves them on VASP's forces, with no thermostat and a time step that keeps each move under about 0.1 Å. As bonds stretch, the electrons are solved again from spin-polarised starts, and a lower state is taken. A trial near the threshold then goes back to about where that state became the lower. The energy that it still gains is added to the outward motion of the kicked atoms and their ligands. A trial ends once the leading atom has turned back, or has come clear, with whatever it carries, by 2.5 Å more than the covalent radii's sum and at least 4 Å, or by 0.8 Å less once it's over the whole slab and pulled by under 0.2 eV/Å. One that does neither in 1.6 ps or 700 steps, or that nears the slab's next image, counts as not leaving. One that is clear counts as leaving if it has energy to spare. That is its kinetic energy along the normal, less the binding that remains and the numerical drift of the total energy, of which a hot molecule, or one with atoms that weren't kicked, is charged only its rise's share. The binding comes from the slab and the fragment calculated apart, each neutral and as it stands. Kicks are tried until one that takes it off and one that doesn't lie within 6%. That assumes that a stronger kick never does less, which can fail where the atom runs into others or can take them with it. Where that seemed likely, a weaker kick was tried too.", "limits": "This is one site and one direction, and counts only the first flight. What leaves is taken to be neutral, and the electrons stay in their lowest state that was found. Their total spin is free to change, which a real flight may be too quick for, and would then cost more. There are no vibrations, which would spread the threshold, and no spin–orbit coupling, which would lower it for a heavy open-shell atom. It isn't the ion energy at which sputtering begins, since an ion passes on only part of its energy, and that has to be turned outwards.", "check_against_measurements": "Three thresholds in r²SCAN were checked against electron-beam damage. A threshold's largest part is the energy to free an atom, which was checked by 24 elements' cohesive energies, without zero-point or spin–orbit terms. In r²SCAN those are a mean of 0.36 eV (6%) off, and the differences between elements 0.51 eV (25%), of which 94% have the right sign. The three thresholds meet the marks that were set beforehand, and those differences miss theirs, of 20%. Neither check has a surface of this sort, so it's unchecked.", "slab": "FGe₂₈H₂₅Si₂₈, over 122 Å². The slab was cut from the bulk crystal, with 7 atomic layers and an H-capped back. The lowest 2 layers and their H are held. Of the surface before its modification: The alloy is one random arrangement, with each layer half Ge and every dimer Si–Ge, whereas Ge gathers at a real face. The modified layer is the lowest, in r²SCAN+rVV10 in our DFT code, of those that learned potentials proposed after 4,429 trial structures. A plasma leaves a layer that is less ordered, and often thicker. Its lattice is r²SCAN+rVV10's, from our DFT code. Its free atoms were relaxed in r²SCAN in VASP, to a largest force of 0.04 eV/Å.", "threshold_in_r²SCAN": {"eV": 8.11, "between_eV": [7.784, 8.212], "found": "where the spare energy vanishes, by interpolation", "the_F_leaves_just_above_it_as": "F", "ratio_to_the_frozen_removal_energy": 1.36}, "the_kicked_atoms": {"about": "In r²SCAN, before the kick. Bonds are judged by distance, up to 1.25 times the covalent radii's sum, but none is counted between a compound's cations, and only one for an H on a non-metal. Bader's charges scatter by about 0.1 e between like atoms, and divide a bond between the host's own atoms unreliably.", "kicked_mass_Da": 19.0, "depth_of_the_F_under_the_highest_atom_Å": 0.76, "bonds_to_the_rest_Å": {"F–Si": [1.63]}, "Bader_charges_e": {"the_kicked_F": -0.87, "mean_of_the_atoms_that_hold_it": {"Si": 1.46}}, "the_slab's_gap_on_these_k_points_eV": 1.77}, "frozen_removal_energy": {"about": "The energy to take the kicked atoms far away with every atom frozen, theirs and the slab's, as single points on the r²SCAN structure. The slab and the free atoms are each neutral, and each the lowest that a few starting spins led to. The other methods start from r²SCAN's electronic states, and only rVV10 has long-range dispersion. Nothing relaxes, so it's more than a desorption energy.", "eV": {"r²SCAN": 5.97, "r²SCAN+rVV10": 6.02, "PBEsol": 6.32, "RPBE": 5.71, "HSE06": 5.86}, "the_methods": "agree that it costs energy", "spread_eV": 0.61, "spread_%_of_r²SCAN's": 10.2, "moments_in_r²SCAN_μB": {"free F": 1, "the slab that is left": 1.0}}, "trials_in_r²SCAN": [{"kick_eV": 7.784, "outcome": "F comes clear, but would fall back", "after_fs": 121, "steps_calculated": 97, "highest_rise_Å": 4.26, "kinetic_energy_along_the_normal_eV": 0.24, "binding_that_remains_eV": 0.7, "spare_eV": -0.44, "gained_by_changes_of_spin_state_eV": 0.03, "drift_of_the_total_energy_%_of_the_kick": -0.3}, {"kick_eV": 8.212, "outcome": "F leaves", "after_fs": 95, "steps_calculated": 74, "highest_rise_Å": 4.45, "kinetic_energy_along_the_normal_eV": 0.86, "binding_that_remains_eV": 0.7, "spare_eV": 0.14, "gained_by_changes_of_spin_state_eV": 0.02, "drift_of_the_total_energy_%_of_the_kick": 0.3}, {"kick_eV": 8.664, "outcome": "F leaves", "after_fs": 83, "steps_calculated": 61, "highest_rise_Å": 4.52, "kinetic_energy_along_the_normal_eV": 1.49, "binding_that_remains_eV": 0.71, "spare_eV": 0.74, "gained_by_changes_of_spin_state_eV": 0.07, "drift_of_the_total_energy_%_of_the_kick": 0.5}], "the_slowest_flight_that_left": {"about": "In r²SCAN, after the kick of 8.212 eV. The rise, the kinetic energy and the pull are along the normal, for the centre of mass of the kicked atoms with any ligands that hung on them, less any that have broken away. Their moment is that within the PAW spheres, which hold only part of it.", "columns": ["fs", "rise_Å", "kinetic_energy_eV", "the_cell's_potential_energy_eV", "pull_back_eV_per_Å", "moment_μB"], "rows": [[6.0, 0.54, 7.34, 0.82, 2.77, 0.0], [12.54, 1.07, 5.69, 2.17, 3.24, 0.0], [18.66, 1.5, 4.34, 3.22, 2.97, 0.0], [27.06, 2.01, 2.96, 4.31, 2.45, 0.0], [37.56, 2.53, 1.88, 5.21, 1.63, 0.32], [49.56, 3.0, 1.32, 5.84, 0.75, 0.42], [64.56, 3.52, 1.07, 6.17, 0.42, 0.45], [81.06, 4.04, 0.93, 6.25, 0.2, 0.49]], "hardest_pull_eV_per_Å": 3.25, "at_a_rise_of_Å": 0.89, "as_F_comes_clear": {"angle_from_the_normal_deg": 38, "kinetic_energy_of_its_sideways_motion_eV": 0.52, "kinetic_energy_of_the_slab_eV": 0.53, "largest_move_of_an_atom_of_the_slab_Å": 1.17}}, "least_energy_of_a_particle_that_could_give_the_kick": {"about": "By the kinematics of one elastic head-on collision, from the r²SCAN threshold. They hold only for one direct hit from behind the atom, as by an electron that has crossed a thin foil, and aren't thresholds for a plasma's ions.", "an_ion_eV": {"He": 14.1, "Ne": 8.12, "Ar": 9.28, "Kr": 13.5, "Xe": 18.4}, "an_electron_keV": 66.0}, "tests_of_the_method": {"The frozen removal energy in r²SCAN on a Γ-centred 3×3 mesh": {"eV": 5.97, "difference_eV": 0.0, "difference_%": 0.0}}, "structure": {"about": "In Å, with atoms counted from 0.", "cell": [[11.067, 0.0, 0.0], [0.0, 11.067, 0.0], [0.0, 0.0, 24.6]], "symbols": ["Si", "Si", "Ge", "Si", "Ge", "Si", "Ge", "Ge", "Ge", "Si", "Ge", "Si", "Si", "Si", "Ge", "Ge", "H", "H", "H", "H", "H", "H", "H", "H", "H", "H", "H", "H", "H", "H", "H", "H", "Si", "Ge", "Ge", "Si", "Ge", "Si", "Si", "Ge", "Si", "Ge", "Si", "Ge", "Si", "Ge", "Ge", "Si", "Ge", "Si", "Si", "Ge", "Si", "Ge", "Ge", "Si", "Ge", "Si", "Si", "Ge", "Ge", "Ge", "Si", "Si", "Si", "Ge", "Si", "Ge", "Si", "Ge", "Si", "Ge", "H", "H", "H", "H", "H", "H", "F", "H", "H", "H"], "positions": [[8.3, 5.533, 2.959], [0.0, 8.3, 2.959], [8.3, 0.0, 2.959], [0.0, 2.767, 2.959], [2.767, 5.533, 2.959], [5.533, 8.3, 2.959], [2.767, 0.0, 2.959], [5.533, 2.767, 2.959], [9.683, 4.15, 4.343], [1.383, 6.917, 4.343], [9.683, 9.683, 4.343], [1.383, 1.383, 4.343], [4.15, 4.15, 4.343], [6.917, 6.917, 4.343], [4.15, 9.683, 4.343], [6.917, 1.383, 4.343], [7.483, 4.721, 2.046], [9.133, 6.326, 2.044], [0.831, 9.102, 2.049], [10.237, 7.505, 2.044], [7.467, 10.225, 2.018], [9.121, 0.841, 2.006], [10.257, 1.954, 2.036], [0.807, 3.582, 2.037], [3.584, 6.371, 2.0], [1.93, 4.685, 2.029], [6.342, 9.119, 2.042], [4.724, 7.488, 2.036], [1.928, 10.234, 2.017], [3.598, 0.842, 2.015], [6.372, 3.599, 2.017], [4.704, 1.916, 2.021], [0.052, 5.525, 5.701], [2.757, 8.276, 5.745], [11.062, 0.051, 5.765], [2.728, 2.789, 5.668], [5.532, 5.536, 5.722], [8.276, 8.292, 5.685], [5.534, 11.05, 5.718], [8.332, 2.744, 5.786], [1.366, 4.118, 7.092], [4.162, 6.917, 7.23], [1.401, 9.708, 7.057], [4.094, 1.362, 7.029], [6.937, 4.17, 7.063], [9.692, 6.92, 7.029], [6.914, 9.666, 7.13], [9.712, 1.407, 7.234], [2.71, 5.46, 8.585], [5.57, 8.32, 8.612], [2.733, 11.012, 8.425], [5.532, 2.779, 8.37], [8.281, 5.549, 8.368], [11.099, 8.368, 8.43], [8.308, 11.063, 8.613], [0.04, 2.794, 8.554], [4.219, 4.083, 9.948], [6.987, 6.846, 9.843], [4.127, 9.742, 9.851], [6.822, 1.445, 9.944], [9.629, 4.239, 9.863], [1.314, 6.947, 9.943], [9.732, 9.635, 9.922], [1.433, 1.329, 9.822], [6.065, 5.085, 11.106], [8.791, 7.783, 11.136], [4.991, 0.453, 11.121], [7.772, 3.329, 11.177], [10.526, 6.049, 11.153], [2.913, 8.233, 11.253], [-0.033, 11.138, 11.164], [3.253, 2.183, 11.154], [8.361, 8.153, 12.571], [0.685, 10.484, 12.285], [2.831, 2.528, 12.599], [8.155, 3.014, 12.636], [3.94, 7.226, 11.817], [5.343, 0.048, 12.511], [-1.042, 12.196, 11.877], [5.727, 5.492, 12.499], [10.859, 5.655, 12.551], [2.251, 8.935, 12.45]], "held_atoms": [0, 1, 2, 3, 4, 5, 6, 7, 8, 9, 10, 11, 12, 13, 14, 15, 16, 17, 18, 19, 20, 21, 22, 23, 24, 25, 26, 27, 28, 29, 30, 31], "kicked_atoms": [78], "direction_of_the_kick": [0, 0, 1], "moves_of_over_0.2_Å_by_the_end_of_the_trial_at_8.212_eV": {"Si 50": [-0.18, 0.1, 0.21], "Si 62": [0.1, 0.18, 0.42], "Si 63": [-0.21, -0.08, 0.45], "Si 70": [-0.13, 0.11, 0.49], "H 72": [-0.08, -0.18, 0.05], "H 73": [-0.59, 0.6, 0.82], "H 74": [0.19, 0.09, 0.07], "H 76": [-0.07, 0.08, 0.25], "F 78": [1.29, -1.38, 4.45], "H 81": [-0.14, 0.1, -0.15]}}, "run_times": ["r²SCAN relaxation in VASP (82 atoms): 538 s on 32 vCPUs (AMD EPYC).", "single point in VASP (r²SCAN), 7 runs (81 to 82 atoms): 143 to 423 s each on 32 vCPUs (AMD EPYC, Intel Xeon).", "single points of a free atom or molecule in VASP, in several spin states (r²SCAN) (1 atoms): 45 s on 16 vCPUs (AMD EPYC).", "a leg of a r²SCAN trajectory in VASP, 10 runs (82 atoms): 890 to 5,477 s each on 32 vCPUs (AMD EPYC).", "single points in VASP (r²SCAN, r²SCAN+rVV10, PBEsol, RPBE), 2 runs (81 to 82 atoms): 179 to 272 s each on 32 vCPUs (AMD EPYC).", "single points of a free atom or molecule in VASP, in several spin states (r²SCAN, r²SCAN+rVV10, PBEsol, RPBE) (1 atoms): 59 s on 16 vCPUs (AMD EPYC).", "r²SCAN single point in VASP, with Bader's charges by critic2 (82 atoms): 108 s on 32 vCPUs (Intel Xeon).", "single points in VASP (r²SCAN, HSE06), 2 runs (81 to 82 atoms): 750 to 1,391 s each on 32 vCPUs (Intel Xeon).", "single points of a free atom or molecule in VASP, in several spin states (r²SCAN, HSE06) (1 atoms): 47 s on 16 vCPUs (AMD EPYC)."]}